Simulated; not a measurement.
{"formula": "TiAu3Zn", "space_group": "C2/m", "property": "orbital make-up of the electronic states", "method": {"name": "r²SCAN, with Löwdin's projections of the states", "program": "our DFT code", "known_error": "In our tests on 61 crystals, our DFT code and VASP agreed within 0.05 eV on a centre and 1 point on a share nine times in ten, but another choice of orbitals often changes a share by 10 to 60% of itself, and typically moves a centre by 0.1 eV, or by 0.3 for an early metal's d and 0.7 for a metal's p."}, "notes": ["Our DFT code projects the states on free atoms' orbitals, made orthogonal by Löwdin's method, and our own script averages over energy, so counts and shares are approximate.", "A shell's centre is the mean energy of the middle 80% of its filled states, over all its element's atoms, and its marks are the means around their 10% and 90% points. Its count includes its share of the bonds, so a formally empty shell has one too.", "In our tests against measurement (in arXiv:1505.05245 and arXiv:2007.11150), r²SCAN put the d states of Zn and Cd 1.6 to 3.2 eV too high.", "Energies are from the Fermi level, and states are counted down to −12 eV, or −17 for Ti 3d and Zn 3d. A shell may have gaps between its marks, so its centre is a mean and needn't be a level. Weight in a distant band can pull a mark far out, and the centre too.", "Densities of states are of both spins, and are converged to about 5%, except beside narrow peaks and in dips. Those at the Fermi level are averaged over about 0.1 eV, so beside a steep edge they take in its tail.", "The rest of the states lies in shells that aren't named, such as most elements' outer s, or in no orbital, as between the atoms. Most metals' empty p shells aren't projected on, so their neighbours' counts and shares take in part of that weight.", "These states are calculated without spin–orbit coupling, which would split Au 5d.", "The remaining notes are on the crystal's structure and ground state.", "r²SCAN can give a metal moments that are too large, or that the real one lacks, and can choose the wrong order."], "values": {"filled_shells": {"Ti 3d": {"electrons_per_atom": 2.9, "centre_eV": -1.86, "lower_mark_eV": -5.8, "upper_mark_eV": -0.3}, "Au 5d": {"electrons_per_atom": 9.7, "centre_eV": -5.05, "lower_mark_eV": -6.7, "upper_mark_eV": -3.3}, "Zn 3d": {"electrons_per_atom": 10.0, "centre_eV": -7.78, "lower_mark_eV": -8.1, "upper_mark_eV": -6.6}}, "states_at_the_fermi_level_per_eV_per_atom": 0.4, "mean_states_per_eV_per_atom_in_ranges_from_the_fermi_level": {"−1.5 to 0 eV": 0.47, "−0.3 to 0 eV": 0.38, "0 to 0.3 eV": 0.45, "0 to 1.5 eV": 0.59}, "shares_at_the_fermi_level_percent": {"Ti 3d": 53, "Au 5d": 13, "the rest": 34}, "states_at_the_fermi_level_per_eV_per_atom_of_its_element": {"Ti 3d": 1.06, "Au 5d": 0.083, "Zn 3d": 0.004}}, "structure": {"cell": {"a": 9.285, "b": 4.003, "c": 8.938, "beta": 94.21}, "sites": [["Ti", "4i", 0.1538, 0, 0.0593], ["Au", "4i", 0.0772, 0, 0.3673], ["Au", "4i", 0.2365, 0, 0.7497], ["Au", "4i", 0.4555, 0, 0.1479], ["Zn", "4i", 0.3632, 0, 0.4389]], "relaxed_in": "r²SCAN", "starting_structure": "a calculated one from the Alexandria database"}, "ground_state": {"method": "r²SCAN", "program": "our DFT code", "energy_above_hull_meV_per_atom": 78, "magnetic_order": "ferromagnetic"}, "notes_on_the_results": {"notes": ["Within 1.5 eV of the Fermi level the density of states, per eV and atom and averaged over about 0.1 eV, is highest (0.99) at +1.35 eV. Within 1.5 eV of the Fermi level it is lowest (0.34) at the lower end of that range."]}, "run_times": {"this_property": ["Our DFT code, r²SCAN single point with density of states (10 atoms, 400 k-points, 2,592-point k-mesh for the density of states, spin-polarised): 3.2 min on 16 vCPUs (Intel Xeon)."]}}